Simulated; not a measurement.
{"formula": "C17H18N2O2", "space_group": "P-1", "property": "relaxed structure and formation energy", "method": {"name": "r²SCAN+rVV10", "program": "dft", "known_error": "On molecular and organic crystals with hydrogen in our tests, none with a Hubbard U, it put 14 formation energies 0.1 eV per atom below their measured enthalpies, and made volumes 5% too small, on average. Its competing phases and elements may have used any of our builds. Put on one zero, their energies agreed within 0.13 meV per atom in nine of ten, but about one magnetic run in fifty ended in another state."}, "notes": ["The hull is built from a list of measured and predicted phases of these elements, in the same method. Most of those were relaxed by a learned potential and then loosely by DFT, which in a few left the potential's cell as it was.", "The formation energy leaves out zero-point energy, which matters with so much hydrogen, and in our tests those of compounds rich in N–H bonds lay 0.06 to 0.19 eV per atom below their measured enthalpies.", "The cohesive energy is relative to free atoms, and not to free molecules.", "An organic compound can lie far above the hull and still keep, since its bonds change only over high barriers.", "The groups are judged by their atoms' distances, and leave out bonds to metals.", "A label such as C1 counts that element's sites, in the structure's order.", "The formation energy is relative to graphite, H₂ molecules, O₂ molecules and N₂ molecules.", "Our list of phases has no other structure of this formula, so none was compared.", "In a crystal of molecules, the gap in r²SCAN+rVV10 was typically 35 to 45% narrower than by G₀W₀ in our tests."], "caution": "Some of these results are doubtful; see the notes after them.", "values": {"formation_energy_eV_per_atom": -0.117, "energy_above_hull_meV_per_atom": 191, "cohesive_energy_eV_per_atom": 4.95, "band_gap_eV": 2.65, "gap_is_direct": true, "least_direct_gap_eV": 2.65, "density_g_per_cm3": 1.36, "volume_Å3_per_atom": 8.81, "magnetic_order": "none", "covalent_groups_of_non_metals_per_formula_unit": {"C17H18N2O2": 1}, "dimensions_of_bonding": 0, "is_polar": false, "nearest_neighbours_Å": {"H–N": 1.04, "C–H": 1.08, "C–O": 1.24, "C–N": 1.29, "C–C": 1.38}, "neighbours": {"C1": "1 O at 1.35 Å and 2 C at 1.40 Å", "C2, C3, C6, C8, C9, C10, C14 and C16": "1 H at 1.08 to 1.09 Å and 2 C at 1.38 to 1.40 Å (C–C–C 119 to 122°)", "C4": "1 O at 1.24 Å, 1 N at 1.35 Å (O–C–N 121°) and 1 C at 1.52 Å", "C5": "2 H at 1.09 Å (110° apart) and 2 C at 1.51 and 1.52 Å (C–C–C 106°)", "C7": "3 H at 1.09 Å and 1 O at 1.42 Å", "C11": "3 H (2 at 1.09 and 1 at 1.10 Å) and 1 C at 1.50 Å", "C12, C13 and C15": "3 C at 1.39 to 1.51 Å", "C17": "1 H at 1.09 Å, 1 N at 1.29 Å and 1 C at 1.45 Å (N–C–C 121°)", "H1, H2, H3, H4, H6, H7, H8, H9, H10, H11, H12, H13, H14, H15, H16, H17 and H18": "1 C at 1.08 to 1.10 Å", "H5": "1 N at 1.04 Å, facing 1 O at 1.80 Å (N–H···O 178°)", "O1": "1 C at 1.24 Å", "O2": "2 C at 1.35 and 1.42 Å (116° apart)", "N1": "1 H at 1.04 Å, 1 C at 1.35 Å and 1 N at 1.36 Å (C–N–N 121°)", "N2": "1 C at 1.29 Å and 1 N at 1.36 Å (C–N–N 116°)"}, "lowest_mixture_of_other_formulas": [{"formula": "C", "share_of_atoms": 0.385}, {"formula": "NH3·H2O", "space_group": "Pbca", "share_of_atoms": 0.359, "formation_energy_eV_per_atom": -0.675}, {"formula": "CH4", "space_group": "I-43m", "share_of_atoms": 0.256, "formation_energy_eV_per_atom": -0.258, "structure_is_from": "the Materials Project"}], "energy_above_that_mixture_meV_per_atom": 191}, "structure": {"cell": {"a": 6.277, "b": 9.825, "c": 12.205, "alpha": 111.12, "beta": 95.42, "gamma": 97.92}, "sites": [["C", "2i", -0.0182, 0.0054, 0.3323], ["C", "2i", 0.0584, 0.8737, 0.2778], ["C", "2i", 0.0833, 0.1372, 0.3254], ["C", "2i", 0.127, 0.2089, 0.0084], ["C", "2i", 0.2368, 0.3616, 0.019], ["C", "2i", 0.2358, 0.8755, 0.2189], ["C", "2i", 0.3021, 0.1214, 0.6074], ["C", "2i", 0.2608, 0.1376, 0.2664], ["C", "2i", 0.2708, 0.5147, 0.2366], ["C", "2i", 0.3144, 0.5373, 0.7189], ["C", "2i", 0.2667, 0.6549, 0.4539], ["C", "2i", 0.3413, 0.0071, 0.2126], ["C", "2i", 0.3682, 0.4346, 0.142], ["C", "2i", 0.4149, 0.459, 0.6249], ["C", "2i", 0.3765, 0.5692, 0.354], ["C", "2i", 0.4209, 0.5901, 0.8354], ["C", "2i", 0.4729, 0.9891, 0.8489], ["H", "2i", -0.0218, 0.77, 0.2799], ["H", "2i", 0.0183, 0.2374, 0.3654], ["H", "2i", 0.1071, 0.4217, 0.0092], ["H", "2i", 0.1531, 0.5602, 0.7016], ["H", "2i", 0.1514, -0.0117, 0.9504], ["H", "2i", 0.107, 0.5334, 0.218], ["H", "2i", 0.1956, 0.1722, 0.5641], ["H", "2i", 0.1318, 0.5823, 0.4677], ["H", "2i", 0.1979, 0.7418, 0.4353], ["H", "2i", 0.331, 0.418, 0.5341], ["H", "2i", 0.2937, 0.7733, 0.1756], ["H", "2i", 0.3675, 0.1984, 0.6983], ["H", "2i", 0.3387, 0.3538, 0.9504], ["H", "2i", 0.3377, 0.2402, 0.2608], ["H", "2i", 0.3432, 0.6541, 0.9078], ["H", "2i", 0.4353, 0.0937, 0.5575], ["H", "2i", 0.3979, 0.8818, 0.8492], ["H", "2i", 0.379, 0.7073, 0.5375], ["O", "2i", 0.0381, 0.8073, 0.9463], ["O", "2i", 0.1886, 0.9854, 0.6071], ["N", "2i", 0.2221, 0.0923, 0.9545], ["N", "2i", 0.399, 0.108, 0.9007]], "relaxed_in": "r²SCAN+rVV10", "before_relaxation": {"source": "a measured one from the Crystallography Open Database", "space_group": "P-1", "cell": {"a": 6.496, "b": 9.805, "c": 12.746, "alpha": 112.13, "beta": 95.51, "gamma": 96.6}, "sites": [["C", "2i", 0.0168, 0.0259, 0.3264], ["C", "2i", 0.0886, 0.8913, 0.2738], ["C", "2i", 0.1173, 0.1543, 0.3198], ["C", "2i", 0.1266, 0.2111, 0.0109], ["C", "2i", 0.2332, 0.3634, 0.0224], ["C", "2i", 0.2596, 0.888, 0.2165], ["C", "2i", 0.263, 0.0894, 0.6122], ["C", "2i", 0.2876, 0.1503, 0.2632], ["C", "2i", 0.2994, 0.5198, 0.2336], ["C", "2i", 0.2996, 0.54, 0.7457], ["C", "2i", 0.3251, 0.6648, 0.445], ["C", "2i", 0.3619, 0.0163, 0.2098], ["C", "2i", 0.3763, 0.4349, 0.1363], ["C", "2i", 0.3801, 0.4568, 0.6493], ["C", "2i", 0.4182, 0.5748, 0.3419], ["C", "2i", 0.4198, 0.5941, 0.8529], ["C", "2i", 0.4579, 0.9839, 0.8502], ["H", "2i", 0.0219, 0.8042, 0.2771], ["H", "2i", 0.069, 0.2441, 0.3541], ["H", "2i", 0.1288, 0.4255, 0.0188], ["H", "2i", 0.1635, 0.5598, 0.7383], ["H", "2i", 0.1645, 0.0052, 0.9514], ["H", "2i", 0.164, 0.5408, 0.2262], ["H", "2i", 0.1733, 0.1318, 0.5728], ["H", "2i", 0.2128, 0.602, 0.4568], ["H", "2i", 0.2722, 0.7457, 0.4325], ["H", "2i", 0.2977, 0.4216, 0.5778], ["H", "2i", 0.3071, 0.798, 0.1818], ["H", "2i", 0.3118, 0.1605, 0.6891], ["H", "2i", 0.3138, 0.3528, 0.9603], ["H", "2i", 0.3542, 0.2377, 0.2603], ["H", "2i", 0.3646, 0.6496, 0.9174], ["H", "2i", 0.3807, 0.0643, 0.5728], ["H", "2i", 0.3927, 0.8948, 0.851], ["H", "2i", 0.4312, 0.7039, 0.5114], ["O", "2i", 0.0306, 0.8031, 0.9457], ["O", "2i", 0.1491, 0.9584, 0.6151], ["N", "2i", 0.2161, 0.0916, 0.9545], ["N", "2i", 0.3879, 0.1056, 0.902]]}}, "measured": ["Measured at 173 K: a = 6.496 Å, b = 9.805 Å, c = 12.746 Å, α = 112.13°, β = 95.51° and γ = 96.60° (Praveen et al., Acta Crystallographica E, 2012; COD 2236847). The relaxed volume is 7.0% smaller. In the measured cell, the relaxed fractional coordinates put the farthest atom 0.61 Å from its measured place."], "notes_on_the_results": {"notes": ["DFT reaches this structure both by itself and after a learned potential has taken the relaxation's first steps. No distortion of lower symmetry was looked for, except any that an order of spins or orbitals brings, so the crystal may be unstable against one.", "The crystal's relaxation moved far from the starting structure.", "Its volume ends 7% smaller than in the measured structure from which it began. The calculation leaves out thermal and zero-point expansion.", "The strongest bonds, judged by their lengths, form separate C₁₇H₁₈O₂N₂ groups, and the shortest contact between those is H–O at 1.80 Å. Between atoms other than H it is O–N at 2.84 Å.", "No moments survive from a start with parallel spins.", "The band gap is direct, at the zone-boundary point k = (0, 0, 0.5). Here k is in the reciprocal axes of the conventional cell."]}, "run_times": {"relaxation_and_ground_state": ["The learned potential PET-MAD, first guess at the structure, which DFT may not use (78 atoms): 46 s on 4 vCPUs (Intel Xeon).", "r²SCAN+rVV10 single point, 2 runs (78 atoms, 18 k-points, spin-polarised): 12 to 29 s each on 16 vCPUs.", "r²SCAN+rVV10 relaxation, 4 runs (78 atoms): from 17 s (12 k-points, 14 steps) to 50 s (18 k-points, 14 steps) on 16 vCPUs, summing to 1.9 min.", "r²SCAN+rVV10 single point with band energies, 3 runs (78 atoms, 16 k-points): from 25 s (bands at 24 k-points) to 62 s (bands at 81 k-points) on 16 vCPUs, summing to 2.3 min.", "Together these used 81 vCPU-minutes."]}}